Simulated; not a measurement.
{"formula": "C10H10BrNO3S", "space_group": "P-1", "property": "Bader charges", "method": {"name": "r²SCAN+rVV10, with Bader's analysis of the density", "program": "our DFT code", "known_error": "In our tests on over 100 crystals, our DFT code's and VASP's mean charges of an element differed by 0.01 e in the median, and by about 0.3 e at most, in perchlorates, where our DFT code's match a calculation with all the electrons."}, "notes": ["Sites are numbered by element in the order of the structure's list, and are given only where an element's atoms differ by 0.05 e or more.", "A Bader charge is not an oxidation state: in a salt it's usually smaller, and in an alloy it also counts how the atoms share the space.", "Our own script averages the atoms' charges, and gives any maximum of the density on a bond between two like atoms of a non-metal or metalloid to those atoms.", "The remaining notes are on the crystal's structure and ground state.", "In a crystal of molecules, the gap in r²SCAN+rVV10 was typically 35 to 45% narrower than by G₀W₀ in our tests."], "structure": {"cell": {"a": 7.549, "b": 7.875, "c": 10.408, "alpha": 85.9, "beta": 76.13, "gamma": 64.1}, "sites": [["C", "2i", 0.139, 0.0838, 0.2106], ["C", "2i", 0.192, 0.3206, 0.6779], ["C", "2i", 0.2017, 0.1583, 0.6252], ["C", "2i", 0.2268, 0.454, 0.597], ["C", "2i", 0.2522, 0.1276, 0.4894], ["C", "2i", 0.2766, 0.4252, 0.4592], ["C", "2i", 0.2947, 0.2575, 0.4039], ["C", "2i", 0.3051, 0.5759, 0.3788], ["C", "2i", 0.3515, 0.0534, 0.2103], ["C", "2i", 0.3583, 0.5498, 0.2292], ["H", "2i", 0.0457, 0.0989, 0.3109], ["H", "2i", 0.0644, 0.21, 0.1578], ["H", "2i", 0.1457, 0.9635, 0.1602], ["H", "2i", 0.1753, 0.0531, 0.6893], ["H", "2i", 0.2186, 0.5816, 0.6365], ["H", "2i", 0.2205, 0.6013, 0.192], ["H", "2i", 0.2619, -0.001, 0.4515], ["H", "2i", 0.4275, 0.9292, 0.2648], ["H", "2i", 0.4427, 0.0311, 0.1094], ["H", "2i", 0.4472, 0.6253, 0.1826], ["O", "2i", 0.2828, 0.7226, 0.4269], ["O", "2i", 0.3105, 0.7557, 0.7812], ["O", "2i", 0.4886, 0.7177, 0.9599], ["N", "2i", 0.3517, 0.2203, 0.267], ["S", "2i", 0.4972, 0.6893, 0.8234], ["Br", "2i", 0.1334, 0.3539, 0.8652]], "relaxed_in": "r²SCAN+rVV10", "starting_structure": "a measured one from the Crystallography Open Database"}, "values": {"mean_charges_e": {"C": 0.14, "H": 0.09, "O": -1.31, "N": -1.39, "S": 3.12, "Br": -0.09}, "charges_of_unlike_sites_e": {"C1": -0.01, "C2": -0.12, "C3": 0.0, "C4": 0.03, "C5": 0.0, "C6": -0.01, "C7": 0.39, "C8": 1.05, "C9": 0.32, "C10": -0.21, "H1": 0.02, "H2": 0.03, "H3": 0.03, "H4": 0.12, "H5": 0.13, "H6": 0.12, "H7": 0.13, "H8": 0.05, "H9": 0.07, "H10": 0.14, "O1": -1.18, "O2": -1.37, "O3": -1.38}, "mean_basin_volumes_Å3": {"C": 9.5, "H": 5.9, "O": 18.6, "N": 11.5, "S": 5.7, "Br": 35.9}}, "ground_state": {"method": "r²SCAN+rVV10", "program": "our DFT code", "energy_above_hull_meV_per_atom": 287, "magnetic_order": "none"}, "notes_on_the_results": {"notes": ["The basins leave out 3% of the cell, where the density is under 0.001 electrons per bohr³.", "The remaining notes are on the crystal's structure and ground state.", "Its volume ends 6% smaller than in the measured structure from which it began. The calculation leaves out thermal and zero-point expansion."]}, "run_times": {"this_property": ["Our DFT code, r²SCAN+rVV10 single point with Bader charges (52 atoms, 75 k-points): 39 s on 16 vCPUs (Intel Xeon)."]}}